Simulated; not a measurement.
{"formula": "CeMg2Ni9", "space_group": "R-3m", "property": "magnetocrystalline anisotropy and orbital moments", "method": {"name": "r²SCAN with spin–orbit coupling, in the projected form, by second variation, summed by tetrahedra, without the spins' canting", "program": "dft", "known_error": "On 20 ferromagnetic metals in our tests, given their measured structures and orders, it had the measured easy direction for 16 and the anisotropy constant within a factor of two for 10, but another order can reverse its sign. r²SCAN has no unique form for spins that can tilt. On 60 random magnets with small cells, in the DFT code but with smearing, older PAW data and coarser k-meshes, the spin–orbit part in its multicollinear form, which we trust less, differed from the projected form's by a median of 21%, and had the other sign for 6."}, "notes": ["The anisotropy is for 0 K, and includes the dipolar energy. We haven't tested the orbital moments against measurements.", "The remaining notes are on the crystal's structure and ground state.", "r²SCAN leaves the 4f electron of trivalent Ce at the Fermi level, which can make an insulator a metal. A partly filled 4f shell has several states in r²SCAN, and a calculation can end in one that is up to 0.1 eV per atom above the lowest."], "caution": "The crystal's structure or ground state is in some doubt; see the notes after the results.", "structure": {"cell": {"a": 4.812, "c": 23.494}, "sites": [["Ce", "3a", 0, 0, 0], ["Mg", "6c", 0, 0, 0.1447], ["Ni", "3b", 0, 0, 0.5], ["Ni", "6c", 0, 0, 0.3341], ["Ni", "18h", 0.1651, 0.8349, 0.2486]], "relaxed_in": "r²SCAN", "starting_structure": "a calculated one from the Materials Project"}, "values": {"anisotropy_constant_MJ_per_m3": -0.46, "anisotropy_energy_meV_per_magnetic_atom": -0.045, "easy_plane_at_right_angles_to": "c", "direction_is_clear_of_the_k_point_error": true, "spin_magnetisation_T": 0.19, "orbital_moments_μB": {"spins along c": {"Ce": -0.151, "Ni1": 0.016, "Ni2": 0.026, "Ni3": 0.033}, "spins along a": {"Ce": -0.143, "Ni1": 0.023, "Ni2": 0.026, "Ni3": 0.033}}}, "ground_state": {"method": "r²SCAN", "program": "dft", "energy_above_hull_meV_per_atom": 0, "magnetic_order": "ferrimagnetic"}, "notes_on_the_results": {"notes": ["In the calculated order, spins are parallel out to 2.43 Å, and opposed in all of the Ce–Ni2 pairs at 2.78 Å and in none of the Ni2–Ni2 pairs at 2.78 Å. An element's sites are numbered as they come in the structure. The real crystal's pattern can be another.", "Spin–orbit coupling is added to the collinear state by second variation. In r²SCAN the spin moments within atomic spheres are Ce −0.40, Ni1 0.33, Ni2 0.36, Ni3 0.42 μB. The magnetic atoms are taken to be those of Ce, Ni1, Ni2 and Ni3.", "The spins lie in the plane at right angles to c. Along c they cost 0.045 meV per magnetic atom more, so K = −0.46 MJ/m³, to within about 0.08 from the k-points and how they are summed.", "In meV per magnetic atom, the energy along a less that along c is made of −0.0297 from spin–orbit coupling in second variation with smearing, −0.0155 from removing the smearing and +0.0004 from the dipolar fields between the atoms (without a sample's shape). Half the change in each element's spin–orbit energy is Ce −0.0069, Mg +0.0000, Ni −0.0208. That splits what two elements cause together equally between them, and would add up to the first part if second order were exact. The shares leave out what removing the smearing adds, so they are at best a rough guide to which element causes the anisotropy.", "Orbital moments are means over a site's atoms, projected on orthogonalised (Löwdin) atomic orbitals, in second variation, and positive where parallel to the atom's spin.", "The anisotropy field 2|K|/M would be 6.1 T, but no field, magnetic hardness or energy product is given as a value where μ₀M is under 0.2 T.", "The dipolar part is summed over the spin density of the run without spin–orbit coupling. It leaves out each atom's field on itself, taking an atom to be all the points that lie nearest to it.", "In its projected form, r²SCAN sees the spin density only along the direction that is being tested, so a tilt of the spins away from that direction has no exchange field. Symmetry lets the spins cant when they lie along some of these directions. The projected form leaves out the energy of that canting, which can exceed the whole anisotropy, and reverse its sign.", "The finest k-mesh has 6,912 points. The directions' energies are summed on it by tetrahedra, which have no smearing but converge more slowly with the k-mesh. The density, the spin and orbital moments and the elements' shares have a Gaussian smearing of 0.1 eV. The PAW data and the cutoff, of 528 eV, are the defaults of the DFT code.", "The remaining notes are on the crystal's structure and ground state.", "DFT often gives a metal weak moments that the real one lacks, so this one's may not be real."]}, "run_times": {"this_property": ["r²SCAN single point (12 atoms, 256 k-points, spin-polarised): 45 s on 4 vCPUs (Intel Xeon).", "NumPy and SciPy, dipolar sum over the spin density: 9 s on 4 vCPUs (Intel Xeon).", "r²SCAN single point with force-theorem magnetic anisotropy, continued from the converged state, 2 runs (12 atoms, 256 k-points, spin-polarised): 9.4 min (2,048-point k-mesh for the non-self-consistent bands) and 20 min (6,912-point k-mesh for the non-self-consistent bands) on 4 vCPUs (Intel Xeon).", "Together these used 2.0 vCPU-hours."]}}